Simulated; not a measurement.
{"series": "recombinative desorption, as the cover of the other sites changes (reaction: CH₃* + H* → CH₄(g); crystal: Si; face: (001)-2×1 with rebonded SB steps; at two neighbouring rebonded atoms at a step's foot (Si–CH₃ and Si–H))", "what_changes": "the cover of the other sites", "about": "These values are gathered from the members' own records, and the series may have further members that aren't given here. A pair of members is compared in the methods that have both. The methods disagree on it if two put it in opposite orders, each by more than any stated margin, and it's otherwise too close to tell if one is within that margin. Signs are counted likewise. A percentage is null where the mean size is within the margin. Agreement between methods doesn't show that they're right.", "quantities": [{"quantity": "the barrier from the lowest earlier minimum on the surface to the saddle, in eV", "methods_and_checks": [{"for": ["Cl", "H"], "about": "Plane-wave PAW DFT on slabs in the DFT code, with no zero-point terms. A learned potential proposed the structures, r²SCAN+rVV10 converged them, and any other method is a single point on those. This sort of step missed our check against measurements. Against 6 measured barriers to the desorption of H₂ from Si, Ge and diamond, and of HCl and HBr from Ge, with zero-point terms added and the lowest of our mechanisms for each, r²SCAN+rVV10 was off by 0.33 eV on average (15% of their mean size), and too high in 4. On the same structures the error was 0.34 eV (15%) in HSE06-D3(BJ), 0.43 eV (19%) in rev-vdW-DF2, 0.49 eV (21%) in RPBE. Of 8 differences over 0.3 eV between those cases, r²SCAN+rVV10 had the right sign in 8, and was off by 0.63 eV (39%) on average. Most of the references rest on desorption peaks with an assumed prefactor, and are uncertain by about 15%. The largest misses, on diamond, are each for one mechanism. RPBE has no dispersion term, so can put a state that dispersion binds, as it does a large adsorbed molecule, far too high. The methods' agreement is therefore also counted without it. A value “on a cluster” is a hybrid's on the slab, corrected to the named method on a cluster that is cut from it, and so isn't independent of that hybrid's."}, {"for": ["none"], "about": "Plane-wave PAW DFT on slabs in the DFT code, with no zero-point terms. A learned potential proposed the structures, r²SCAN+rVV10 converged them, and any other method is a single point on those. This sort of step missed our check against measurements. Against 6 measured barriers to the desorption of H₂ from Si, Ge and diamond, and of HCl and HBr from Ge, with zero-point terms added and the lowest of our mechanisms for each, r²SCAN+rVV10 was off by 0.33 eV on average (15% of their mean size), and too high in 4. On the same structures the error was 0.34 eV (15%) in HSE06-D3(BJ), 0.43 eV (19%) in rev-vdW-DF2, 0.49 eV (21%) in RPBE. Of 8 differences over 0.3 eV between those cases, r²SCAN+rVV10 had the right sign in 8, and was off by 0.63 eV (39%) on average. Most of the references rest on desorption peaks with an assumed prefactor, and are uncertain by about 15%. The largest misses, on diamond, are each for one mechanism. RPBE has no dispersion term, so can put a state that dispersion binds, as it does a large adsorbed molecule, far too high. The methods' agreement is therefore also counted without it."}], "members": [{"member": "Cl", "note": "Its own record lists a doubt.", "r²SCAN+rVV10": 3.01, "CCSD(T) on a cluster": 3.3, "HSE06-D3(BJ)": 3.0, "rev-vdW-DF2": 2.79, "RPBE": 2.82, "ωB97M-V on a cluster": 3.31}, {"member": "H", "note": "Its own record lists a doubt.", "r²SCAN+rVV10": 3.08, "CCSD(T) on a cluster": 3.37, "HSE06-D3(BJ)": 3.07, "rev-vdW-DF2": 2.86, "RPBE": 2.9, "ωB97M-V on a cluster": 3.37}, {"member": "none", "note": "Its own record lists a doubt.", "r²SCAN+rVV10": 2.86, "HSE06-D3(BJ)": 2.87, "rev-vdW-DF2": 2.84, "RPBE": 2.88}], "agreement": {"margin": 0.03, "all methods but CCSD(T) on a cluster and RPBE and ωB97M-V on a cluster": {"on_each_member's_sign": {"agree": 3, "disagree": 0}, "on_each_pair's_order": {"agree": 1, "disagree": 1, "too_close_to_tell": 1}}, "all methods": {"on_each_member's_sign": {"agree": 3, "disagree": 0}, "on_each_pair's_order": {"agree": 1, "disagree": 1, "too_close_to_tell": 1}}, "HSE06-D3(BJ) against r²SCAN+rVV10": {"on_each_member's_sign": {"agree": 3, "disagree": 0}, "on_each_pair's_order": {"agree": 3, "disagree": 0}, "mean_difference": -0.00333, "mean_absolute_difference_as_percent_of_the_mean_size": 0.3, "mean_absolute_difference_in_changes_between_members_as_percent_of_their_mean_size": 9.1}, "rev-vdW-DF2 against r²SCAN+rVV10": {"on_each_member's_sign": {"agree": 3, "disagree": 0}, "on_each_pair's_order": {"agree": 1, "disagree": 1, "too_close_to_tell": 1}, "mean_difference": -0.153, "mean_absolute_difference_as_percent_of_the_mean_size": 5.1, "mean_absolute_difference_in_changes_between_members_as_percent_of_their_mean_size": 90.9}, "RPBE against r²SCAN+rVV10": {"on_each_member's_sign": {"agree": 3, "disagree": 0}, "on_each_pair's_order": {"agree": 1, "disagree": 1, "too_close_to_tell": 1}, "mean_difference": -0.117, "mean_absolute_difference_as_percent_of_the_mean_size": 4.4, "mean_absolute_difference_in_changes_between_members_as_percent_of_their_mean_size": 95.5}, "CCSD(T) on a cluster against r²SCAN+rVV10": {"on_each_member's_sign": {"agree": 2, "disagree": 0}, "on_each_pair's_order": {"agree": 1, "disagree": 0}, "mean_difference": 0.29, "mean_absolute_difference_as_percent_of_the_mean_size": 9.5, "mean_absolute_difference_in_changes_between_members_as_percent_of_their_mean_size": 0.0}, "ωB97M-V on a cluster against r²SCAN+rVV10": {"on_each_member's_sign": {"agree": 2, "disagree": 0}, "on_each_pair's_order": {"agree": 1, "disagree": 0}, "mean_difference": 0.295, "mean_absolute_difference_as_percent_of_the_mean_size": 9.7, "mean_absolute_difference_in_changes_between_members_as_percent_of_their_mean_size": 14.3}}}, {"quantity": "the largest rise on the whole way from the reactants to the products, any desorption included, in eV", "methods_and_checks": [{"for": ["Cl", "H"], "about": "Plane-wave PAW DFT on slabs in the DFT code, with no zero-point terms. A learned potential proposed the structures, r²SCAN+rVV10 converged them, and any other method is a single point on those. This sort of step missed our check against measurements. Against 6 measured barriers to the desorption of H₂ from Si, Ge and diamond, and of HCl and HBr from Ge, with zero-point terms added and the lowest of our mechanisms for each, r²SCAN+rVV10 was off by 0.33 eV on average (15% of their mean size), and too high in 4. On the same structures the error was 0.34 eV (15%) in HSE06-D3(BJ), 0.43 eV (19%) in rev-vdW-DF2, 0.49 eV (21%) in RPBE. Of 8 differences over 0.3 eV between those cases, r²SCAN+rVV10 had the right sign in 8, and was off by 0.63 eV (39%) on average. Most of the references rest on desorption peaks with an assumed prefactor, and are uncertain by about 15%. The largest misses, on diamond, are each for one mechanism. RPBE has no dispersion term, so can put a state that dispersion binds, as it does a large adsorbed molecule, far too high. The methods' agreement is therefore also counted without it. A value “on a cluster” is a hybrid's on the slab, corrected to the named method on a cluster that is cut from it, and so isn't independent of that hybrid's."}, {"for": ["none"], "about": "Plane-wave PAW DFT on slabs in the DFT code, with no zero-point terms. A learned potential proposed the structures, r²SCAN+rVV10 converged them, and any other method is a single point on those. This sort of step missed our check against measurements. Against 6 measured barriers to the desorption of H₂ from Si, Ge and diamond, and of HCl and HBr from Ge, with zero-point terms added and the lowest of our mechanisms for each, r²SCAN+rVV10 was off by 0.33 eV on average (15% of their mean size), and too high in 4. On the same structures the error was 0.34 eV (15%) in HSE06-D3(BJ), 0.43 eV (19%) in rev-vdW-DF2, 0.49 eV (21%) in RPBE. Of 8 differences over 0.3 eV between those cases, r²SCAN+rVV10 had the right sign in 8, and was off by 0.63 eV (39%) on average. Most of the references rest on desorption peaks with an assumed prefactor, and are uncertain by about 15%. The largest misses, on diamond, are each for one mechanism. RPBE has no dispersion term, so can put a state that dispersion binds, as it does a large adsorbed molecule, far too high. The methods' agreement is therefore also counted without it."}], "members": [{"member": "Cl", "note": "Its own record lists a doubt.", "r²SCAN+rVV10": 3.01, "CCSD(T) on a cluster": 3.3, "HSE06-D3(BJ)": 3.0, "rev-vdW-DF2": 2.79, "RPBE": 2.82, "ωB97M-V on a cluster": 3.31}, {"member": "H", "note": "Its own record lists a doubt.", "r²SCAN+rVV10": 3.08, "CCSD(T) on a cluster": 3.37, "HSE06-D3(BJ)": 3.07, "rev-vdW-DF2": 2.86, "RPBE": 2.9, "ωB97M-V on a cluster": 3.37}, {"member": "none", "note": "Its own record lists a doubt.", "r²SCAN+rVV10": 2.86, "HSE06-D3(BJ)": 2.87, "rev-vdW-DF2": 2.84, "RPBE": 2.88}], "agreement": {"margin": 0.03, "all methods but CCSD(T) on a cluster and RPBE and ωB97M-V on a cluster": {"on_each_member's_sign": {"agree": 3, "disagree": 0}, "on_each_pair's_order": {"agree": 1, "disagree": 1, "too_close_to_tell": 1}}, "all methods": {"on_each_member's_sign": {"agree": 3, "disagree": 0}, "on_each_pair's_order": {"agree": 1, "disagree": 1, "too_close_to_tell": 1}}, "HSE06-D3(BJ) against r²SCAN+rVV10": {"on_each_member's_sign": {"agree": 3, "disagree": 0}, "on_each_pair's_order": {"agree": 3, "disagree": 0}, "mean_difference": -0.00333, "mean_absolute_difference_as_percent_of_the_mean_size": 0.3, "mean_absolute_difference_in_changes_between_members_as_percent_of_their_mean_size": 9.1}, "rev-vdW-DF2 against r²SCAN+rVV10": {"on_each_member's_sign": {"agree": 3, "disagree": 0}, "on_each_pair's_order": {"agree": 1, "disagree": 1, "too_close_to_tell": 1}, "mean_difference": -0.153, "mean_absolute_difference_as_percent_of_the_mean_size": 5.1, "mean_absolute_difference_in_changes_between_members_as_percent_of_their_mean_size": 90.9}, "RPBE against r²SCAN+rVV10": {"on_each_member's_sign": {"agree": 3, "disagree": 0}, "on_each_pair's_order": {"agree": 1, "disagree": 1, "too_close_to_tell": 1}, "mean_difference": -0.117, "mean_absolute_difference_as_percent_of_the_mean_size": 4.4, "mean_absolute_difference_in_changes_between_members_as_percent_of_their_mean_size": 95.5}, "CCSD(T) on a cluster against r²SCAN+rVV10": {"on_each_member's_sign": {"agree": 2, "disagree": 0}, "on_each_pair's_order": {"agree": 1, "disagree": 0}, "mean_difference": 0.29, "mean_absolute_difference_as_percent_of_the_mean_size": 9.5, "mean_absolute_difference_in_changes_between_members_as_percent_of_their_mean_size": 0.0}, "ωB97M-V on a cluster against r²SCAN+rVV10": {"on_each_member's_sign": {"agree": 2, "disagree": 0}, "on_each_pair's_order": {"agree": 1, "disagree": 0}, "mean_difference": 0.295, "mean_absolute_difference_as_percent_of_the_mean_size": 9.7, "mean_absolute_difference_in_changes_between_members_as_percent_of_their_mean_size": 14.3}}}, {"quantity": "the reaction energy, in eV", "methods_and_checks": [{"for": ["Cl", "H"], "about": "Plane-wave PAW DFT on slabs in the DFT code, with no zero-point terms. A learned potential proposed the structures, r²SCAN+rVV10 converged them, and any other method is a single point on those. This sort of step missed our check against measurements. Against 6 measured barriers to the desorption of H₂ from Si, Ge and diamond, and of HCl and HBr from Ge, with zero-point terms added and the lowest of our mechanisms for each, r²SCAN+rVV10 was off by 0.33 eV on average (15% of their mean size), and too high in 4. On the same structures the error was 0.34 eV (15%) in HSE06-D3(BJ), 0.43 eV (19%) in rev-vdW-DF2, 0.49 eV (21%) in RPBE. Of 8 differences over 0.3 eV between those cases, r²SCAN+rVV10 had the right sign in 8, and was off by 0.63 eV (39%) on average. Most of the references rest on desorption peaks with an assumed prefactor, and are uncertain by about 15%. The largest misses, on diamond, are each for one mechanism. RPBE has no dispersion term, so can put a state that dispersion binds, as it does a large adsorbed molecule, far too high. The methods' agreement is therefore also counted without it. A value “on a cluster” is a hybrid's on the slab, corrected to the named method on a cluster that is cut from it, and so isn't independent of that hybrid's."}, {"for": ["none"], "about": "Plane-wave PAW DFT on slabs in the DFT code, with no zero-point terms. A learned potential proposed the structures, r²SCAN+rVV10 converged them, and any other method is a single point on those. This sort of step missed our check against measurements. Against 6 measured barriers to the desorption of H₂ from Si, Ge and diamond, and of HCl and HBr from Ge, with zero-point terms added and the lowest of our mechanisms for each, r²SCAN+rVV10 was off by 0.33 eV on average (15% of their mean size), and too high in 4. On the same structures the error was 0.34 eV (15%) in HSE06-D3(BJ), 0.43 eV (19%) in rev-vdW-DF2, 0.49 eV (21%) in RPBE. Of 8 differences over 0.3 eV between those cases, r²SCAN+rVV10 had the right sign in 8, and was off by 0.63 eV (39%) on average. Most of the references rest on desorption peaks with an assumed prefactor, and are uncertain by about 15%. The largest misses, on diamond, are each for one mechanism. RPBE has no dispersion term, so can put a state that dispersion binds, as it does a large adsorbed molecule, far too high. The methods' agreement is therefore also counted without it."}], "members": [{"member": "Cl", "note": "Its own record lists a doubt.", "r²SCAN+rVV10": 2.19, "HSE06-D3(BJ)": 2.22, "rev-vdW-DF2": 2.17, "RPBE": 1.77}, {"member": "H", "note": "Its own record lists a doubt.", "r²SCAN+rVV10": 2.1, "HSE06-D3(BJ)": 2.12, "rev-vdW-DF2": 2.07, "RPBE": 1.72}, {"member": "none", "note": "Other bonds changed too, so its value isn't this step's."}], "agreement": {"margin": 0.03, "all methods but RPBE": {"on_each_member's_sign": {"agree": 2, "disagree": 0}, "on_each_pair's_order": {"agree": 1, "disagree": 0}}, "all methods": {"on_each_member's_sign": {"agree": 2, "disagree": 0}, "on_each_pair's_order": {"agree": 1, "disagree": 0}}, "HSE06-D3(BJ) against r²SCAN+rVV10": {"on_each_member's_sign": {"agree": 2, "disagree": 0}, "on_each_pair's_order": {"agree": 1, "disagree": 0}, "mean_difference": 0.025, "mean_absolute_difference_as_percent_of_the_mean_size": 1.2, "mean_absolute_difference_in_changes_between_members_as_percent_of_their_mean_size": 11.1}, "rev-vdW-DF2 against r²SCAN+rVV10": {"on_each_member's_sign": {"agree": 2, "disagree": 0}, "on_each_pair's_order": {"agree": 1, "disagree": 0}, "mean_difference": -0.025, "mean_absolute_difference_as_percent_of_the_mean_size": 1.2, "mean_absolute_difference_in_changes_between_members_as_percent_of_their_mean_size": 11.1}, "RPBE against r²SCAN+rVV10": {"on_each_member's_sign": {"agree": 2, "disagree": 0}, "on_each_pair's_order": {"agree": 1, "disagree": 0}, "mean_difference": -0.4, "mean_absolute_difference_as_percent_of_the_mean_size": 18.6, "mean_absolute_difference_in_changes_between_members_as_percent_of_their_mean_size": 44.4}}}]}